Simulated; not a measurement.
{"formula": "SrSbTeO6", "space_group": "P-31c", "property": "Bader charges", "method": {"name": "r²SCAN, with Bader's analysis of the density", "program": "our DFT code", "known_error": "In our tests on over 100 crystals, our DFT code's and VASP's mean charges of an element differed by 0.01 e in the median, and by about 0.3 e at most, in perchlorates, where our DFT code's match a calculation with all the electrons."}, "notes": ["A Bader charge is not an oxidation state: in a salt it's usually smaller, and in an alloy it also counts how the atoms share the space.", "Our own script averages the atoms' charges, and gives any maximum of the density on a bond between two like atoms of a non-metal or metalloid to those atoms.", "The values leave out spin–orbit coupling.", "The remaining notes are on the crystal's structure and ground state.", "r²SCAN can choose the wrong magnetic order, or give one to a crystal that really has none.", "By the formula's charges, its Sb or Te has a partly filled s shell, so in the real crystal those ions may split into two valences, and have no moments. In our tests the lowest forms of BaBiO₃, SrBiO₃ and BiO₂ had two Bi sites and no moments."], "caution": "The crystal's structure or ground state is in some doubt; see the notes after the results.", "values": {"mean_charges_e": {"Sr": 1.71, "Sb": 3.02, "Te": 2.79, "O": -1.25}, "mean_basin_volumes_Å3": {"Sr": 18.1, "Sb": 9.2, "Te": 11.6, "O": 16.1}}, "structure": {"cell": {"a": 5.406, "c": 10.715}, "sites": [["Sr", "2b", 0, 0, 0], ["Sb", "2c", "1/3", "2/3", 0.25], ["Te", "2d", "2/3", "1/3", 0.25], ["O", "12i", 0.0085, 0.3806, 0.1459]], "relaxed_in": "r²SCAN", "starting_structure": "a calculated one from the Alexandria database"}, "ground_state": {"method": "r²SCAN", "program": "our DFT code", "energy_above_hull_meV_per_atom": 128, "magnetic_order": "antiferromagnetic"}, "notes_on_the_results": {"notes": ["The remaining notes are on the crystal's structure and ground state.", "The ground state's band edges weren't searched for again with spin–orbit coupling, so its gap with that may be too wide.", "In r²SCAN, a gap as narrow as this crystal's is often half the real one, or less."]}, "run_times": {"this_property": ["Our DFT code, r²SCAN single point with Bader charges (36 atoms, 192 k-points, spin-polarised): 1.9 min on 16 vCPUs (AMD EPYC)."]}}